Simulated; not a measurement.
{"formula": "Sr8Cr3N8", "space_group": "C2/m", "property": "magnetic ground state among collinear orders", "method": {"name": "r²SCAN", "program": "dft", "known_error": "On insulators without a U in our tests, it told rightly whether a magnet has a net moment or is an antiferromagnet in 124 of 135, missed measured ordered moments by 0.4 μB on average, and gave an order to 9 of 22 that really have none. Its competing phases and elements may have used any of our builds. Put on one zero, their energies agreed within 0.13 meV per atom in nine of ten, but about one magnetic run in fifty ended in another state."}, "notes": ["The moments are spins alone, and a site's is that within a sphere whose radius is about 0.4 of its atom's shortest bond.", "A label such as Sr4 counts that element's sites, in the structure's order.", "r²SCAN puts the magnetic metals Cr, Fe and Co too low in energy beside many of their compounds, so this crystal's energy above the hull may be too high."], "caution": "Some of these results are doubtful; see the notes after them.", "structure": {"cell": {"a": 19.042, "b": 5.301, "c": 7.594, "beta": 106.91}, "sites": [["Sr", "4i", 0.0975, 0, 0.4498], ["Sr", "4i", 0.1669, 0, 0.9691], ["Sr", "4i", 0.3027, 0, 0.6997], ["Sr", "4i", 0.4696, 0, 0.23], ["Cr", "2a", 0, 0, 0], ["Cr", "4i", 0.3126, 0, 0.2972], ["N", "4i", 0.026, 0, 0.7926], ["N", "4i", 0.2274, 0, 0.3332], ["N", "4i", 0.3182, 0, 0.0779], ["N", "4i", 0.3916, 0, 0.4813]], "relaxed_in": "r²SCAN", "starting_structure": "a calculated one from the Materials Project"}, "values": {"magnetic_order": "antiferromagnetic", "kind_of_order_is_decided_in_this_method": true, "net_moment_μB_per_formula_unit": 0.0, "site_moments_μB": {"Sr4": [0.03, -0.03, 0.0], "Cr1": [1.37, -1.37], "Cr2": [0.03, -0.03], "N1": [0.14, -0.14]}, "list_of_orders": [{"order": "spins opposed in none of the Cr1–Cr1 pairs at 5.31 Å, all at 7.59 Å and all at 9.86 Å", "energy_meV_per_magnetic_atom": -2.4}, {"order": "spins opposed in none of the Cr1–Cr1 pairs at 5.31 Å, all at 7.59 Å and none at 9.86 Å", "energy_meV_per_magnetic_atom": -2.3}, {"order": "the ground state's order (spins opposed in half of the Cr1–Cr1 pairs at 5.31 Å, all at 7.59 Å and 1/4 at 9.86 Å)", "energy_meV_per_magnetic_atom": -1.8}, {"order": "parallel spins on Cr1", "energy_meV_per_magnetic_atom": 0}, {"order": "spins opposed in all of the Cr1–Cr1 pairs at 5.31 Å, all at 7.59 Å and half at 9.86 Å", "energy_meV_per_magnetic_atom": 33}]}, "ground_state": {"method": "r²SCAN", "program": "dft", "energy_above_hull_meV_per_atom": 58}, "notes_on_the_results": {"notes": ["By their coarse meshes of k-points, the list's energies can be several meV off.", "Spins are opposed in half of the Cr1–Cr1 pairs at 5.30 Å and in all at 7.59 Å. The spins form (1 1 −2) layers 3.1 Å apart, two up and two down.", "This is the lowest state found from 13 collinear starts. The list's distances and energies, per magnetic atom, are from rougher runs with fewer k-points, on the structure relaxed from parallel spins. With the two compared states relaxed and with the full k-points, this state lies 11.4 meV per magnetic atom below the state whose large Cr spins are parallel. The order that is lowest in the list has no final run to set against this one, so the pattern of the opposed spins is in doubt. The list leaves out further states, from +4.7 up. The atoms that count as magnetic here are 1/3 of the Cr.", "In its magnetic order, a distortion shifts atoms by up to 0.02 Å, which is averaged out in the structure that is given.", "Calculated moments can open a gap as narrow as this crystal's in one that is really a metal, as r²SCAN's do in TaSe₂, though a real gap may also be wider."]}}